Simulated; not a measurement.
{"material": "Ga(010) on Al-ended AlB₂(0001) (aluminium diboride structure)", "family": "metal films on borides", "design": {"metal": "Ga(010)", "substrate": "AlB2(0001):Al"}, "interface": "Ga(010) on Al-ended AlB₂(0001) (aluminium diboride structure)", "metal_structure": "α-gallium", "model": "A clean film on a clean face, at 0 K. It is strained to a common cell with at least six of its atoms to a layer, and never to a smaller one or a multiple of that, even where the two lattices match, so it usually meets the face at many different sites. The work of adhesion is the work to part them, or twice the metal's surface energy if that is less. The contact angle follows from it by the Young–Dupré equation.", "method": "r²SCAN+rVV10 with PAW at 450 eV, in the DFT code. The learned potential PET-MAD searched for the face's reconstruction and the film's placing, and DFT relaxed the lowest that it found, with the ceramic's lower half held and the film's outer layers rigid. There is no dipole correction. Each material's crystal and surface energy, and an insulator's band edges, were calculated once beforehand, and aren't among this design's timed runs.", "check_against_measurements": {"summary": "The work of adhesion was compared with published wetting, mostly read at second hand (Samsonov 1973, Passerone 2006 and 2007, and others). Nearly all is of liquid drops, whose works were divided by 0.78, the median ratio of the liquids' measured tensions to the calculated surface energies. On 18 pairs, changes were 1.21 J/m² off, against 1.36 for predicting none. All 18 were calculated to wet fully, though 13 were measured at over 90°, perhaps on oxidised faces. Each value is then twice the metal's surface energy, whatever the substrate. With one disputed pair, Cu on TiB₂, the method is no better than predicting no change. The height is unchecked. Those pairs are all on TiB₂, ZrB₂ and HfB₂, so the other borides are unchecked, as are films of Sb, Bi and compounds.", "properties": {"work of adhesion": {"bar": "missed, with an error in a change of 1.21 J/m² where at most 0.45 was allowed, and 55% of signs right where 80% were needed", "least_change_taken_as_resolved": "1.3 J/m²"}}}, "known_limit": "The work to part is the strained film's, while the metal's surface energy is the unstrained one. The contact angle, the cap on the work of adhesion and any interface energy therefore mix the two, and may be biased where the strain changes the film's area by over 5%, as it does in this cell. The size of that bias wasn't calculated.", "warnings": ["This face's ending names its highest atoms, or an ionic crystal's highest cation, which needn't make up its whole outer plane."], "caution": "Some of these results are doubtful; see the notes after them.", "work_of_adhesion_J_per_m2": 1.66, "work_to_part_J_per_m2": 1.66, "work_to_part_before_sides_relax_J_per_m2": 1.98, "work_to_part_by_PET_MAD_J_per_m2": 1.72, "given_back_as_sides_relax_J_per_m2": {"film": 0.23, "ceramic": 0.09}, "contact_angle_degrees": 75, "metal_surface_energy_J_per_m2": 1.32, "ceramic_surface_energy_mean_of_both_faces_J_per_m2": 1.58, "first_layer_above_highest_ceramic_atom_angstrom": 2.11, "first_layer_to_nearest_ceramic_atom": {"Ga–B": {"least_angstrom": 3.76, "mean_angstrom": 3.95, "film_atoms": 10, "film_atoms_near_the_least": 8, "near_means_within_angstrom": 0.35}, "Ga–Al": {"least_angstrom": 2.5, "mean_angstrom": 2.59, "film_atoms": 10, "film_atoms_near_the_least": 10, "near_means_within_angstrom": 0.35}}, "in_the_top_angstrom_of_a_cell_of_the_bare_face": "1 Al", "area_angstrom2": 93.1, "film_principal_strains": [-0.0167, -0.0544], "angle_as_laid_between_film_shortest_in_plane_bond_and_face_shortest_repeat_degrees": 12.0, "k_mesh": [4, 2, 1], "crystals": ["AlB₂ is indexed in P6/mmm, with a = 2.994 Å, c = 3.259 Å, as DFT relaxed it. It started from the Materials Project's entry mp-944, which PET-MAD relaxed first.", "Ga is indexed in Cmce, with a = 4.461 Å, b = 7.564 Å, c = 4.491 Å, as DFT relaxed it."], "structure_relaxed_by_PET_MAD": {"cell_angstrom": [[5.987, 0.0, 0.0], [2.994, 15.555, 0.0], [0.0, 0.0, 30.481]], "elements": ["B", "B", "B", "B", "B", "B", "B", "B", "B", "B", "B", "B", "B", "B", "B", "B", "B", "B", "B", "B", "B", "B", "B", "B", "Al", "Al", "Al", "Al", "Al", "Al", "Al", "Al", "Al", "Al", "Al", "Al", "B", "B", "B", "B", "B", "B", "B", "B", "B", "B", "B", "B", "B", "B", "B", "B", "B", "B", "B", "B", "B", "B", "B", "B", "Al", "Al", "Al", "Al", "Al", "Al", "Al", "Al", "Al", "Al", "Al", "Al", "B", "B", "B", "B", "B", "B", "B", "B", "B", "B", "B", "B", "B", "B", "B", "B", "B", "B", "B", "B", "B", "B", "B", "B", "Al", "Al", "Al", "Al", "Al", "Al", "Al", "Al", "Al", "Al", "Al", "Al", "Ga", "Ga", "Ga", "Ga", "Ga", "Ga", "Ga", "Ga", "Ga", "Ga", "Ga", "Ga", "Ga", "Ga", "Ga", "Ga", "Ga", "Ga", "Ga", "Ga", "Ga", "Ga", "Ga", "Ga", "Ga", "Ga", "Ga", "Ga", "Ga", "Ga", "Ga", "Ga", "Ga", "Ga", "Ga", "Ga", "Ga", "Ga", "Ga", "Ga", "Ga", "Ga", "Ga", "Ga", "Ga", "Ga", "Ga", "Ga", "Ga", "Ga", "Ga", "Ga", "Ga", "Ga", "Ga", "Ga", "Ga", "Ga", "Ga", "Ga"], "positions_angstrom": [[1.505, 0.861, 5.5], [4.498, 0.861, 5.5], [3.002, 3.454, 5.5], [5.995, 3.454, 5.5], [4.498, 6.046, 5.5], [3.002, 8.638, 5.5], [1.505, 6.046, 5.5], [5.995, 8.638, 5.5], [4.498, 11.231, 5.5], [7.492, 11.231, 5.5], [5.995, 13.823, 5.5], [3.002, 13.823, 5.5], [5.995, 1.725, 5.5], [3.002, 1.725, 5.5], [1.505, 4.317, 5.5], [4.498, 4.317, 5.5], [3.002, 6.91, 5.5], [7.492, 9.502, 5.5], [5.995, 6.91, 5.5], [4.498, 9.502, 5.5], [3.002, 12.095, 5.5], [5.995, 12.095, 5.5], [4.498, 14.687, 5.5], [7.492, 14.687, 5.5], [3.002, 15.553, 6.964], [5.996, 15.553, 6.964], [1.506, 2.59, 6.964], [4.499, 2.59, 6.964], [3.002, 5.183, 6.964], [1.506, 7.775, 6.964], [5.996, 5.183, 6.964], [4.499, 7.775, 6.964], [3.002, 10.368, 6.964], [5.996, 10.368, 6.964], [4.499, 12.96, 6.964], [7.492, 12.96, 6.964], [1.497, 0.864, 8.723], [4.49, 0.864, 8.723], [2.994, 3.457, 8.723], [5.987, 3.457, 8.723], [4.49, 6.049, 8.723], [2.994, 8.642, 8.723], [1.497, 6.049, 8.723], [5.987, 8.642, 8.723], [4.49, 11.234, 8.723], [7.484, 11.234, 8.723], [5.987, 13.827, 8.723], [2.994, 13.827, 8.723], [5.987, 1.728, 8.723], [2.994, 1.728, 8.723], [1.497, 4.321, 8.723], [4.49, 4.321, 8.723], [2.994, 6.913, 8.723], [7.484, 9.506, 8.723], [5.987, 6.913, 8.723], [4.49, 9.506, 8.723], [2.994, 12.098, 8.723], [5.987, 12.098, 8.723], [4.49, 14.691, 8.723], [7.484, 14.691, 8.723], [-0.003, -0.003, 10.342], [2.992, -0.002, 10.332], [1.492, 2.587, 10.326], [4.489, 2.588, 10.338], [2.995, 5.178, 10.321], [1.494, 7.776, 10.306], [5.981, 5.178, 10.324], [4.487, 7.776, 10.319], [2.994, 10.374, 10.325], [5.983, 10.373, 10.321], [4.486, 12.962, 10.34], [7.482, 12.964, 10.331], [1.5, 0.861, 11.989], [4.501, 0.863, 12.014], [3.007, 3.449, 11.976], [5.992, 3.45, 11.973], [4.497, 6.049, 12.011], [3.004, 8.626, 11.935], [1.505, 6.046, 11.949], [5.995, 8.628, 11.92], [4.498, 11.223, 11.983], [7.494, 11.225, 11.974], [5.994, 13.815, 11.948], [3.001, 13.813, 11.97], [5.993, 1.727, 11.96], [3.002, 1.724, 11.94], [1.502, 4.313, 11.96], [4.5, 4.315, 11.989], [3.004, 6.91, 11.928], [7.492, 9.493, 11.954], [5.994, 6.913, 11.936], [4.499, 9.489, 11.998], [3.004, 12.088, 11.977], [5.991, 12.088, 11.974], [4.493, 14.676, 12.009], [7.494, 14.679, 11.992], [0.009, -0.002, 13.597], [2.994, -0.004, 13.529], [1.519, 2.612, 13.582], [4.474, 2.577, 13.686], [2.973, 5.195, 13.5], [1.513, 7.77, 13.509], [6.025, 5.226, 13.504], [4.51, 7.779, 13.616], [2.986, 10.32, 13.511], [6.016, 10.319, 13.502], [4.513, 12.96, 13.689], [7.459, 12.924, 13.605], [9.321, 4.852, 15.918], [6.198, 1.692, 15.706], [12.208, 14.194, 15.728], [9.254, 11.213, 15.819], [6.223, 8.097, 15.731], [8.882, 7.567, 15.739], [5.894, 4.388, 15.83], [8.835, 1.455, 15.712], [8.851, 13.91, 15.713], [11.827, 10.848, 15.903], [7.714, 3.356, 17.36], [4.681, 0.203, 17.334], [10.738, 12.801, 17.389], [7.752, 9.546, 17.339], [10.81, 6.489, 17.358], [7.399, 6.072, 17.344], [10.359, 2.847, 17.39], [10.363, 15.437, 17.348], [7.44, 12.266, 17.371], [10.349, 9.151, 17.351], [7.838, 6.53, 19.774], [10.831, 3.419, 19.774], [7.838, 0.308, 19.774], [7.838, 12.752, 19.774], [10.831, 9.641, 19.774], [10.322, 6.001, 19.774], [7.329, 2.89, 19.774], [13.316, 15.334, 19.774], [10.322, 12.223, 19.774], [7.329, 9.112, 19.774], [6.341, 4.975, 21.199], [9.334, 1.864, 21.199], [9.334, 14.308, 21.199], [12.328, 11.196, 21.199], [9.334, 8.086, 21.199], [8.825, 4.446, 21.199], [5.832, 1.335, 21.199], [11.819, 13.778, 21.199], [8.825, 10.668, 21.199], [11.819, 7.557, 21.199], [9.334, 4.975, 23.556], [6.341, 1.864, 23.556], [12.328, 14.308, 23.556], [9.334, 11.197, 23.556], [6.341, 8.086, 23.556], [8.826, 7.557, 23.556], [5.832, 4.446, 23.556], [8.826, 1.335, 23.556], [8.826, 13.778, 23.556], [11.819, 10.668, 23.556], [7.838, 3.419, 24.981], [4.844, 0.308, 24.981], [10.831, 12.752, 24.981], [7.838, 9.641, 24.981], [10.831, 6.53, 24.981], [7.329, 6.001, 24.981], [10.322, 2.89, 24.981], [10.322, 15.334, 24.981], [7.329, 12.223, 24.981], [10.322, 9.112, 24.981]]}, "structure_relaxed_by_DFT": {"cell_angstrom": [[5.987, 0.0, 0.0], [2.994, 15.555, 0.0], [0.0, 0.0, 30.481]], "elements": ["B", "B", "B", "B", "B", "B", "B", "B", "B", "B", "B", "B", "B", "B", "B", "B", "B", "B", "B", "B", "B", "B", "B", "B", "Al", "Al", "Al", "Al", "Al", "Al", "Al", "Al", "Al", "Al", "Al", "Al", "B", "B", "B", "B", "B", "B", "B", "B", "B", "B", "B", "B", "B", "B", "B", "B", "B", "B", "B", "B", "B", "B", "B", "B", "Al", "Al", "Al", "Al", "Al", "Al", "Al", "Al", "Al", "Al", "Al", "Al", "B", "B", "B", "B", "B", "B", "B", "B", "B", "B", "B", "B", "B", "B", "B", "B", "B", "B", "B", "B", "B", "B", "B", "B", "Al", "Al", "Al", "Al", "Al", "Al", "Al", "Al", "Al", "Al", "Al", "Al", "Ga", "Ga", "Ga", "Ga", "Ga", "Ga", "Ga", "Ga", "Ga", "Ga", "Ga", "Ga", "Ga", "Ga", "Ga", "Ga", "Ga", "Ga", "Ga", "Ga", "Ga", "Ga", "Ga", "Ga", "Ga", "Ga", "Ga", "Ga", "Ga", "Ga", "Ga", "Ga", "Ga", "Ga", "Ga", "Ga", "Ga", "Ga", "Ga", "Ga", "Ga", "Ga", "Ga", "Ga", "Ga", "Ga", "Ga", "Ga", "Ga", "Ga", "Ga", "Ga", "Ga", "Ga", "Ga", "Ga", "Ga", "Ga", "Ga", "Ga"], "positions_angstrom": [[1.505, 0.861, 5.5], [4.498, 0.861, 5.5], [3.002, 3.454, 5.5], [5.995, 3.454, 5.5], [4.498, 6.046, 5.5], [3.002, 8.638, 5.5], [1.505, 6.046, 5.5], [5.995, 8.638, 5.5], [4.498, 11.231, 5.5], [7.492, 11.231, 5.5], [5.995, 13.823, 5.5], [3.002, 13.823, 5.5], [5.995, 1.725, 5.5], [3.002, 1.725, 5.5], [1.505, 4.317, 5.5], [4.498, 4.317, 5.5], [3.002, 6.91, 5.5], [7.492, 9.502, 5.5], [5.995, 6.91, 5.5], [4.498, 9.502, 5.5], [3.002, 12.095, 5.5], [5.995, 12.095, 5.5], [4.498, 14.687, 5.5], [7.492, 14.687, 5.5], [3.002, 15.553, 6.964], [5.996, 15.553, 6.964], [1.506, 2.59, 6.964], [4.499, 2.59, 6.964], [3.002, 5.183, 6.964], [1.506, 7.775, 6.964], [5.996, 5.183, 6.964], [4.499, 7.775, 6.964], [3.002, 10.368, 6.964], [5.996, 10.368, 6.964], [4.499, 12.96, 6.964], [7.492, 12.96, 6.964], [1.497, 0.864, 8.723], [4.49, 0.864, 8.723], [2.994, 3.457, 8.723], [5.987, 3.457, 8.723], [4.49, 6.049, 8.723], [2.994, 8.642, 8.723], [1.497, 6.049, 8.723], [5.987, 8.642, 8.723], [4.49, 11.234, 8.723], [7.484, 11.234, 8.723], [5.987, 13.827, 8.723], [2.994, 13.827, 8.723], [5.987, 1.728, 8.723], [2.994, 1.728, 8.723], [1.497, 4.321, 8.723], [4.49, 4.321, 8.723], [2.994, 6.913, 8.723], [7.484, 9.506, 8.723], [5.987, 6.913, 8.723], [4.49, 9.506, 8.723], [2.994, 12.098, 8.723], [5.987, 12.098, 8.723], [4.49, 14.691, 8.723], [7.484, 14.691, 8.723], [0.003, -0.001, 10.321], [2.997, -0.0, 10.307], [1.496, 2.587, 10.313], [4.496, 2.588, 10.326], [3.001, 5.179, 10.303], [1.5, 7.778, 10.285], [5.987, 5.176, 10.304], [4.493, 7.778, 10.302], [2.999, 10.38, 10.306], [5.987, 10.377, 10.304], [4.491, 12.966, 10.328], [7.49, 12.968, 10.318], [1.503, 0.872, 11.991], [4.504, 0.874, 12.007], [3.008, 3.457, 11.995], [5.997, 3.461, 11.995], [4.499, 6.054, 11.999], [3.007, 8.636, 11.948], [1.51, 6.05, 11.967], [5.999, 8.634, 11.95], [4.502, 11.232, 11.999], [7.497, 11.234, 11.977], [5.999, 13.826, 11.965], [3.005, 13.821, 11.987], [5.998, 1.735, 11.981], [3.005, 1.73, 11.959], [1.508, 4.322, 11.972], [4.503, 4.324, 11.999], [3.007, 6.92, 11.954], [7.494, 9.505, 11.968], [5.999, 6.919, 11.951], [4.504, 9.5, 11.999], [3.009, 12.094, 11.999], [5.998, 12.098, 11.998], [4.497, 14.682, 12.007], [7.498, 14.683, 11.996], [0.015, 0.006, 13.634], [3.004, 0.004, 13.539], [1.533, 2.618, 13.625], [4.487, 2.59, 13.731], [2.99, 5.192, 13.572], [1.517, 7.775, 13.535], [6.016, 5.225, 13.569], [4.515, 7.783, 13.66], [2.993, 10.328, 13.578], [6.019, 10.357, 13.57], [4.53, 12.966, 13.731], [7.478, 12.939, 13.647], [9.254, 4.899, 16.043], [6.161, 1.71, 15.742], [12.23, 14.214, 15.758], [9.308, 11.23, 15.901], [6.207, 8.084, 15.776], [8.864, 7.583, 15.78], [5.824, 4.406, 15.929], [8.833, 1.426, 15.746], [8.912, 13.915, 15.748], [11.867, 10.77, 16.036], [7.675, 3.345, 17.442], [4.713, 0.177, 17.425], [10.805, 12.814, 17.482], [7.774, 9.552, 17.438], [10.778, 6.521, 17.463], [7.348, 6.084, 17.443], [10.3, 2.824, 17.482], [10.37, 15.462, 17.43], [7.467, 12.285, 17.446], [10.334, 9.13, 17.465], [7.826, 6.527, 19.86], [10.819, 3.416, 19.86], [7.826, 0.305, 19.86], [7.826, 12.749, 19.86], [10.819, 9.638, 19.86], [10.31, 5.998, 19.86], [7.317, 2.887, 19.86], [13.304, 15.331, 19.86], [10.31, 12.22, 19.86], [7.317, 9.109, 19.86], [6.329, 4.972, 21.285], [9.322, 1.861, 21.285], [9.322, 14.304, 21.285], [12.316, 11.194, 21.285], [9.322, 8.083, 21.285], [8.813, 4.443, 21.285], [5.82, 1.332, 21.285], [11.807, 13.776, 21.285], [8.813, 10.665, 21.285], [11.807, 7.554, 21.285], [9.322, 4.972, 23.642], [6.329, 1.861, 23.642], [12.316, 14.304, 23.642], [9.322, 11.194, 23.642], [6.329, 8.083, 23.642], [8.814, 7.554, 23.642], [5.82, 4.443, 23.642], [8.814, 1.332, 23.642], [8.814, 13.776, 23.642], [11.807, 10.664, 23.642], [7.826, 3.416, 25.067], [4.832, 0.305, 25.067], [10.819, 12.749, 25.067], [7.826, 9.638, 25.067], [10.819, 6.527, 25.067], [7.317, 5.998, 25.067], [10.31, 2.887, 25.067], [10.31, 15.331, 25.067], [7.317, 12.22, 25.067], [10.31, 9.109, 25.067]]}, "notes_on_the_results": {"warnings": ["Ga(010) is a costly face of α-Ga (1.32 J/m², against 0.75 for (100) by the same method), so it overstates how strongly gallium can hold."]}, "run_times": ["search of a film's placings with PET-MAD (168 atoms): 82 s on 16 vCPUs (Intel Xeon).", "r²SCAN+rVV10 relaxation of a slab, 5 runs (60 to 168 atoms): 54 to 1,357 s each on 16 vCPUs (AMD EPYC, Intel Xeon)."]}